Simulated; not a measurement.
{"material": "amorphous Ta₀.₉In₀.₁O₂.₄ on GaN", "family": "amorphous insulators on GaN and silicon carbide", "design": {"channel": "GaN", "host": "Ta", "guest": "In", "share": 0.1, "nitrogen": 0}, "what": "one periodic stack of amorphous Ta₀.₉In₀.₁O₂.₄ and GaN(0001), with two interfaces", "formula": "Ga120In3Ta27H18N120O81", "method": "Quenched from the melt with the learned potential PET-MAD, and partly relaxed in r²SCAN with the channel's inner planes held. The barriers use this stack's line-up, HSE06 edges for the channel, and dielectric-dependent PBE0 edges for the vibrating glass. The channel is two mirrored halves, whose backs are capped with hydrogen and face each other across a gap.", "check_against_measurements": {"summary": "Barriers for holes were compared with 18 photoemission values from three groups, mostly of simple oxides on GaN. A change of insulator within one group's values was 0.63 eV off, against 1.03 eV for predicting no change, but among the metal oxides alone it was hardly better than predicting no change. Barriers for electrons failed the same check (1.6 eV off, no better than no change), and oxynitrides, the interface's own dipole and the other properties are unchecked.", "properties": {"barrier for holes": {"bar": "missed, with an error in a change of 0.63 eV, where 0.5 was allowed and predicting no change gives 1.03", "least_change_taken_as_resolved": "0.65 eV"}}, "failed": {"barrier for electrons": "an error in a change of 1.63 eV, against a bar of 0.50 and 1.60 for predicting no change"}}, "known_limit": "Against 12 measured cases on GaN and SiC, ten of this method's conduction edges were within about 0.8 eV, as often high as low. MgO's was about 3 eV too low, and that of an oxide of Al and Ti 1.5 eV too high. So a change in the barrier for electrons between insulators was no better than predicting none.", "caveats": ["By our own rule, a cell is partly crystallised if its cations' strongest Bragg peak is over half a perfect crystal's. Glassy ones have 0.15 to 0.4 of it, and some lie between.", "The hybrid's gaps of these glasses can miss those of real films by about 2 eV either way. Silica's is 9.9 eV against a measured 8.9 (Afanas'ev and Stesmans, 2000), and MgO's barriers on GaN are 2.3 eV for holes and 0.1 for electrons, against a measured 1.2 and 2.8 (Supardan and colleagues, 2019)."], "against_photoemission": "This very pair wasn't compared. In the check's Ta₂O₅ on GaN, the insulator's conduction edge over the channel's valence edge is 0.78 eV above one group's measured value, and the barrier for holes is 0.44 eV above one group's measured value. This design may miss by another amount.", "quench_ps": 14.1, "partly_crystallised": false, "strongest_bragg_peak_of_the_cations": 0.315, "barriers_ev": {"electrons": 1.328, "holes": 1.028}, "r2scan_gap_at_one_k_point_ev": 2.178, "largest_force_left_ev_angstrom": 0.049, "structure_from_learned_potential": {"lattice_angstrom": [[9.567, 5.524, 0.0], [-9.567, 5.524, 0.0], [0.0, 0.0, 46.36]], "sites_fractional": [["Ga", 0.9979, 0.5017, 0.6034], ["Ga", 0.1658, 0.8326, 0.6062], ["Ga", 0.0049, 0.0026, 0.6034], ["Ga", 0.1632, 0.3345, 0.6034], ["Ga", 0.3324, 0.6677, 0.6043], ["Ga", 0.3344, 0.1677, 0.607], ["Ga", 0.4926, 0.4957, 0.607], ["Ga", 0.6721, 0.8355, 0.6064], ["Ga", 0.4958, 0.9951, 0.6045], ["Ga", 0.6652, 0.3359, 0.6019], ["Ga", 0.8336, 0.6693, 0.6054], ["Ga", 0.8367, 0.1688, 0.6037], ["N", 0.1664, 0.6684, 0.5907], ["N", 0.3315, 0.9996, 0.5923], ["N", 0.171, 0.1703, 0.5912], ["N", 0.331, 0.5013, 0.5913], ["N", 0.5046, 0.8339, 0.5918], ["N", 0.4967, 0.3333, 0.5911], ["N", 0.6624, 0.6633, 0.593], ["N", 0.8363, 0.0022, 0.591], ["N", 0.6641, 0.1635, 0.5914], ["N", 0.8312, 0.5032, 0.5904], ["N", 0.0016, 0.8333, 0.5909], ["N", 0.9966, 0.336, 0.5898], ["Ga", 0.1668, 0.6674, 0.549], ["Ga", 0.3326, 0.0001, 0.5497], ["Ga", 0.1678, 0.1672, 0.5492], ["Ga", 0.3335, 0.5005, 0.5493], ["Ga", 0.5013, 0.8335, 0.5494], ["Ga", 0.4986, 0.3333, 0.5492], ["Ga", 0.6658, 0.6657, 0.5501], ["Ga", 0.8335, 0.9999, 0.5491], ["Ga", 0.6663, 0.1657, 0.549], ["Ga", 0.8334, 0.5011, 0.5487], ["Ga", 0.0005, 0.8329, 0.5491], ["Ga", 0.9994, 0.3338, 0.5484], ["N", 0.0, 0.5, 0.5354], ["N", 0.1667, 0.8333, 0.5354], ["N", 0.0, 0.0, 0.5354], ["N", 0.1667, 0.3333, 0.5354], ["N", 0.3333, 0.6667, 0.5354], ["N", 0.3333, 0.1667, 0.5354], ["N", 0.5, 0.5, 0.5354], ["N", 0.6667, 0.8333, 0.5354], ["N", 0.5, 0.0, 0.5354], ["N", 0.6667, 0.3333, 0.5354], ["N", 0.8333, 0.6667, 0.5354], ["N", 0.8333, 0.1667, 0.5354], ["Ga", 0.0, 0.5, 0.4932], ["Ga", 0.1667, 0.8333, 0.4932], ["Ga", 0.0, 0.0, 0.4932], ["Ga", 0.1667, 0.3333, 0.4932], ["Ga", 0.3333, 0.6667, 0.4932], ["Ga", 0.3333, 0.1667, 0.4932], ["Ga", 0.5, 0.5, 0.4932], ["Ga", 0.6667, 0.8333, 0.4932], ["Ga", 0.5, 0.0, 0.4932], ["Ga", 0.6667, 0.3333, 0.4932], ["Ga", 0.8333, 0.6667, 0.4932], ["Ga", 0.8333, 0.1667, 0.4932], ["N", 0.1667, 0.6667, 0.4794], ["N", 0.3333, 1.0, 0.4794], ["N", 0.1667, 0.1667, 0.4794], ["N", 0.3333, 0.5, 0.4794], ["N", 0.5, 0.8333, 0.4794], ["N", 0.5, 0.3333, 0.4794], ["N", 0.6667, 0.6667, 0.4794], ["N", 0.8333, 1.0, 0.4794], ["N", 0.6667, 0.1667, 0.4794], ["N", 0.8333, 0.5, 0.4794], ["N", 0.0, 0.8333, 0.4794], ["N", 1.0, 0.3333, 0.4794], ["Ga", 0.1667, 0.6667, 0.4371], ["Ga", 0.3333, 1.0, 0.4371], ["Ga", 0.1667, 0.1667, 0.4371], ["Ga", 0.3333, 0.5, 0.4371], ["Ga", 0.5, 0.8333, 0.4371], ["Ga", 0.5, 0.3333, 0.4371], ["Ga", 0.6667, 0.6667, 0.4371], ["Ga", 0.8333, 1.0, 0.4371], ["Ga", 0.6667, 0.1667, 0.4371], ["Ga", 0.8333, 0.5, 0.4371], ["Ga", 0.0, 0.8333, 0.4371], ["Ga", 1.0, 0.3333, 0.4371], ["N", 0.0, 0.5, 0.4233], ["N", 0.1667, 0.8333, 0.4233], ["N", 0.0, 0.0, 0.4233], ["N", 0.1667, 0.3333, 0.4233], ["N", 0.3333, 0.6667, 0.4233], ["N", 0.3333, 0.1667, 0.4233], ["N", 0.5, 0.5, 0.4233], ["N", 0.6667, 0.8333, 0.4233], ["N", 0.5, 0.0, 0.4233], ["N", 0.6667, 0.3333, 0.4233], ["N", 0.8333, 0.6667, 0.4233], ["N", 0.8333, 0.1667, 0.4233], ["Ga", 0.0, 0.5, 0.3811], ["Ga", 0.1667, 0.8333, 0.3811], ["Ga", 0.0, 0.0, 0.3811], ["Ga", 0.1667, 0.3333, 0.3811], ["Ga", 0.3333, 0.6667, 0.3811], ["Ga", 0.3333, 0.1667, 0.3811], ["Ga", 0.5, 0.5, 0.3811], ["Ga", 0.6667, 0.8333, 0.3811], ["Ga", 0.5, 0.0, 0.3811], ["Ga", 0.6667, 0.3333, 0.3811], ["Ga", 0.8333, 0.6667, 0.3811], ["Ga", 0.8333, 0.1667, 0.3811], ["N", 0.1667, 0.6667, 0.3673], ["N", 0.3333, 1.0, 0.3673], ["N", 0.1667, 0.1667, 0.3673], ["N", 0.3333, 0.5, 0.3673], ["N", 0.5, 0.8333, 0.3673], ["N", 0.5, 0.3333, 0.3673], ["N", 0.6667, 0.6667, 0.3673], ["N", 0.8333, 1.0, 0.3673], ["N", 0.6667, 0.1667, 0.3673], ["N", 0.8333, 0.5, 0.3673], ["N", 0.0, 0.8333, 0.3673], ["N", 1.0, 0.3333, 0.3673], ["H", 0.3333, 1.0, 0.3453], ["H", 0.1667, 0.1667, 0.3453], ["H", 0.3333, 0.5, 0.3453], ["H", 0.5, 0.8333, 0.3453], ["H", 0.6667, 0.6667, 0.3453], ["H", 0.6667, 0.1667, 0.3453], ["H", 0.8333, 0.5, 0.3453], ["H", 0.0, 0.8333, 0.3453], ["H", 1.0, 0.3333, 0.3453], ["Ga", 0.9971, 0.5011, 0.9995], ["Ga", 0.1602, 0.8307, 0.001], ["Ga", 0.9967, 0.0017, 0.0006], ["Ga", 0.1623, 0.3329, 0.9997], ["Ga", 0.33, 0.6656, 0.0015], ["Ga", 0.3333, 0.167, 0.9989], ["Ga", 0.4978, 0.5009, 0.0015], ["Ga", 0.6631, 0.8364, 0.0006], ["Ga", 0.495, 0.0009, 0.9994], ["Ga", 0.6622, 0.3356, 0.9982], ["Ga", 0.8305, 0.6649, 0.0007], ["Ga", 0.8279, 0.1652, 0.999], ["N", 0.1629, 0.6656, 0.0146], ["N", 0.3277, 0.9976, 0.0135], ["N", 0.167, 0.1683, 0.0131], ["N", 0.3294, 0.4972, 0.0141], ["N", 0.4943, 0.834, 0.0141], ["N", 0.4976, 0.3338, 0.0142], ["N", 0.6658, 0.6702, 0.0139], ["N", 0.8308, 0.0019, 0.0144], ["N", 0.6634, 0.169, 0.0128], ["N", 0.8301, 0.4976, 0.0138], ["N", 0.9942, 0.8344, 0.0141], ["N", 0.9952, 0.3328, 0.0132], ["Ga", 0.1659, 0.6663, 0.0562], ["Ga", 0.3329, 0.9998, 0.0556], ["Ga", 0.1675, 0.1672, 0.0555], ["Ga", 0.3327, 0.4992, 0.0561], ["Ga", 0.4993, 0.8338, 0.056], ["Ga", 0.5001, 0.333, 0.0558], ["Ga", 0.6671, 0.6676, 0.056], ["Ga", 0.8331, 0.0006, 0.056], ["Ga", 0.6667, 0.1675, 0.0552], ["Ga", 0.8328, 0.499, 0.0558], ["Ga", 0.9991, 0.8336, 0.0561], ["Ga", 0.9991, 0.3332, 0.0555], ["N", 0.0, 0.5, 0.0698], ["N", 0.1667, 0.8333, 0.0698], ["N", 0.0, 0.0, 0.0698], ["N", 0.1667, 0.3333, 0.0698], ["N", 0.3333, 0.6667, 0.0698], ["N", 0.3333, 0.1667, 0.0698], ["N", 0.5, 0.5, 0.0698], ["N", 0.6667, 0.8333, 0.0698], ["N", 0.5, 0.0, 0.0698], ["N", 0.6667, 0.3333, 0.0698], ["N", 0.8333, 0.6667, 0.0698], ["N", 0.8333, 0.1667, 0.0698], ["Ga", 0.0, 0.5, 0.112], ["Ga", 0.1667, 0.8333, 0.112], ["Ga", 0.0, 0.0, 0.112], ["Ga", 0.1667, 0.3333, 0.112], ["Ga", 0.3333, 0.6667, 0.112], ["Ga", 0.3333, 0.1667, 0.112], ["Ga", 0.5, 0.5, 0.112], ["Ga", 0.6667, 0.8333, 0.112], ["Ga", 0.5, 0.0, 0.112], ["Ga", 0.6667, 0.3333, 0.112], ["Ga", 0.8333, 0.6667, 0.112], ["Ga", 0.8333, 0.1667, 0.112], ["N", 0.1667, 0.6667, 0.1259], ["N", 0.3333, 1.0, 0.1259], ["N", 0.1667, 0.1667, 0.1259], ["N", 0.3333, 0.5, 0.1259], ["N", 0.5, 0.8333, 0.1259], ["N", 0.5, 0.3333, 0.1259], ["N", 0.6667, 0.6667, 0.1259], ["N", 0.8333, 1.0, 0.1259], ["N", 0.6667, 0.1667, 0.1259], ["N", 0.8333, 0.5, 0.1259], ["N", 0.0, 0.8333, 0.1259], ["N", 1.0, 0.3333, 0.1259], ["Ga", 0.1667, 0.6667, 0.1681], ["Ga", 0.3333, 1.0, 0.1681], ["Ga", 0.1667, 0.1667, 0.1681], ["Ga", 0.3333, 0.5, 0.1681], ["Ga", 0.5, 0.8333, 0.1681], ["Ga", 0.5, 0.3333, 0.1681], ["Ga", 0.6667, 0.6667, 0.1681], ["Ga", 0.8333, 1.0, 0.1681], ["Ga", 0.6667, 0.1667, 0.1681], ["Ga", 0.8333, 0.5, 0.1681], ["Ga", 0.0, 0.8333, 0.1681], ["Ga", 1.0, 0.3333, 0.1681], ["N", 0.0, 0.5, 0.1819], ["N", 0.1667, 0.8333, 0.1819], ["N", 0.0, 0.0, 0.1819], ["N", 0.1667, 0.3333, 0.1819], ["N", 0.3333, 0.6667, 0.1819], ["N", 0.3333, 0.1667, 0.1819], ["N", 0.5, 0.5, 0.1819], ["N", 0.6667, 0.8333, 0.1819], ["N", 0.5, 0.0, 0.1819], ["N", 0.6667, 0.3333, 0.1819], ["N", 0.8333, 0.6667, 0.1819], ["N", 0.8333, 0.1667, 0.1819], ["Ga", 0.0, 0.5, 0.2241], ["Ga", 0.1667, 0.8333, 0.2241], ["Ga", 0.0, 0.0, 0.2241], ["Ga", 0.1667, 0.3333, 0.2241], ["Ga", 0.3333, 0.6667, 0.2241], ["Ga", 0.3333, 0.1667, 0.2241], ["Ga", 0.5, 0.5, 0.2241], ["Ga", 0.6667, 0.8333, 0.2241], ["Ga", 0.5, 0.0, 0.2241], ["Ga", 0.6667, 0.3333, 0.2241], ["Ga", 0.8333, 0.6667, 0.2241], ["Ga", 0.8333, 0.1667, 0.2241], ["N", 0.1667, 0.6667, 0.2379], ["N", 0.3333, 1.0, 0.2379], ["N", 0.1667, 0.1667, 0.2379], ["N", 0.3333, 0.5, 0.2379], ["N", 0.5, 0.8333, 0.2379], ["N", 0.5, 0.3333, 0.2379], ["N", 0.6667, 0.6667, 0.2379], ["N", 0.8333, 1.0, 0.2379], ["N", 0.6667, 0.1667, 0.2379], ["N", 0.8333, 0.5, 0.2379], ["N", 0.0, 0.8333, 0.2379], ["N", 1.0, 0.3333, 0.2379], ["H", 0.3333, 1.0, 0.2599], ["H", 0.1667, 0.1667, 0.2599], ["H", 0.3333, 0.5, 0.2599], ["H", 0.5, 0.8333, 0.2599], ["H", 0.6667, 0.6667, 0.2599], ["H", 0.6667, 0.1667, 0.2599], ["H", 0.8333, 0.5, 0.2599], ["H", 0.0, 0.8333, 0.2599], ["H", 1.0, 0.3333, 0.2599], ["O", 0.4691, 0.7874, 0.6915], ["O", 0.8811, 0.4767, 0.9045], ["O", 0.4957, 0.998, 0.6468], ["Ta", 0.3893, 0.3142, 0.6737], ["O", 0.721, 0.7501, 0.8008], ["Ta", 0.3246, 0.8125, 0.6717], ["O", 0.8812, 0.1931, 0.8641], ["O", 0.9826, 0.5281, 0.6421], ["O", 0.5104, 0.0293, 0.9596], ["O", 0.6173, 0.1351, 0.9138], ["O", 0.9214, 0.0645, 0.6879], ["O", 0.0166, 0.3785, 0.6978], ["Ta", 0.3745, 0.0669, 0.734], ["O", 0.7249, 0.6332, 0.8523], ["O", 0.1087, 0.3173, 0.6408], ["O", 0.0774, 0.8471, 0.91], ["Ta", 0.9327, 0.3707, 0.8788], ["Ta", 0.991, 0.6584, 0.6679], ["O", 0.0105, 0.5187, 0.9593], ["O", 0.8662, 0.7028, 0.6453], ["O", 0.997, 0.0369, 0.9615], ["O", 0.5105, 0.7136, 0.7501], ["O", 0.824, 0.6311, 0.9608], ["O", 0.5833, 0.074, 0.8472], ["O", 0.4914, 0.8226, 0.8013], ["O", 0.8197, 0.9962, 0.8263], ["O", 0.0171, 0.3399, 0.9126], ["O", 0.2623, 0.9855, 0.767], ["Ta", 0.1653, 0.6941, 0.8378], ["O", 0.7774, 0.3924, 0.856], ["O", 0.6622, 0.3208, 0.6415], ["O", 0.5639, 0.1863, 0.7454], ["O", 0.3219, 0.8933, 0.8303], ["O", 0.3047, 0.6303, 0.9626], ["Ta", 0.6003, 0.8264, 0.7198], ["O", 0.1596, 0.6798, 0.6909], ["O", 0.3613, 0.1674, 0.9603], ["O", 0.6499, 0.871, 0.9627], ["O", 0.8226, 0.1728, 0.6444], ["O", 0.1835, 0.0127, 0.8513], ["In", 0.6938, 0.3815, 0.7204], ["O", 0.4415, 0.4525, 0.645], ["O", 0.6206, 0.8497, 0.8637], ["O", 0.0743, 0.4965, 0.856], ["O", 0.3393, 0.098, 0.904], ["O", 0.3362, 0.7025, 0.6428], ["Ta", 0.6477, 0.5228, 0.9362], ["O", 0.4694, 0.5799, 0.8524], ["Ta", 0.1495, 0.0147, 0.8907], ["O", 0.6934, 0.1945, 0.7953], ["Ta", 0.817, 0.9975, 0.8673], ["O", 0.5218, 0.5207, 0.9622], ["O", 0.6424, 0.3506, 0.9583], ["O", 0.3913, 0.1464, 0.8128], ["O", 0.8798, 0.5439, 0.6982], ["O", 0.1108, 0.7984, 0.9629], ["O", 0.8095, 0.034, 0.9112], ["In", 0.0514, 0.5288, 0.7293], ["O", 0.1284, 0.3315, 0.9591], ["O", 0.3633, 0.9468, 0.7044], ["O", 0.2189, 0.6153, 0.808], ["O", 0.2284, 0.5648, 0.7512], ["Ta", 0.465, 0.6643, 0.8889], ["O", 0.8211, 0.6537, 0.9103], ["O", 0.0967, 0.7735, 0.8109], ["O", 0.344, 0.737, 0.8621], ["O", 0.6905, 0.213, 0.6958], ["O", 0.4222, 0.5281, 0.7949], ["Ta", 0.5888, 0.5857, 0.8211], ["O", 0.5575, 0.389, 0.6916], ["Ta", 0.6629, 0.1716, 0.6585], ["O", 0.2266, 0.3104, 0.6906], ["O", 0.0155, 0.9958, 0.6426], ["Ta", 0.2207, 0.9854, 0.8103], ["Ta", 0.493, 0.1882, 0.9314], ["O", 0.8236, 0.1527, 0.9585], ["Ta", 0.0009, 0.6779, 0.9344], ["O", 0.6489, 0.001, 0.7341], ["In", 0.5989, 0.2524, 0.8273], ["Ta", 0.6332, 0.9858, 0.935], ["Ta", 0.8705, 0.9417, 0.7912], ["Ta", 0.4928, 0.8887, 0.8391], ["O", 0.8841, 0.8594, 0.7546], ["O", 0.58, 0.6208, 0.9096], ["O", 0.5593, 0.3659, 0.9107], ["Ta", 0.7415, 0.1677, 0.7601], ["O", 0.7219, 0.5605, 0.7407], ["O", 0.0083, 0.6868, 0.8611], ["O", 0.7199, 0.8504, 0.6451], ["O", 0.8533, 0.086, 0.7714], ["O", 0.104, 0.1444, 0.9082], ["O", 0.51, 0.8337, 0.9121], ["Ta", 0.9856, 0.1612, 0.9367], ["Ta", 0.8835, 0.7211, 0.7312], ["O", 0.9731, 0.8131, 0.6929], ["O", 0.0189, 0.6878, 0.745], ["Ta", 0.8295, 0.5771, 0.8734], ["O", 0.0558, 0.0055, 0.8002], ["O", 0.1412, 0.6475, 0.9158], ["Ta", 0.3599, 0.641, 0.7804], ["O", 0.3302, 0.175, 0.713], ["O", 0.7365, 0.7912, 0.7039], ["O", 0.8537, 0.3481, 0.7457], ["O", 0.9423, 0.9428, 0.8739], ["Ta", 0.873, 0.89, 0.6687], ["O", 0.1735, 0.8225, 0.6471], ["Ta", 0.1717, 0.5173, 0.9364], ["O", 0.3473, 0.1712, 0.6469], ["O", 0.2985, 0.5304, 0.9062], ["O", 0.6033, 0.4328, 0.8132], ["Ta", 0.0484, 0.2576, 0.6778]]}, "structure_after_r2scan": {"lattice_angstrom": [[9.567, 5.524, 0.0], [-9.567, 5.524, 0.0], [0.0, 0.0, 46.36]], "sites_fractional": [["Ga", 0.9998, 0.5003, 0.6033], ["Ga", 0.1681, 0.8311, 0.6065], ["Ga", 0.0067, 0.0022, 0.6044], ["Ga", 0.1654, 0.3337, 0.6034], ["Ga", 0.3342, 0.6658, 0.6042], ["Ga", 0.3368, 0.1662, 0.6071], ["Ga", 0.4933, 0.4936, 0.6073], ["Ga", 0.6732, 0.8335, 0.6068], ["Ga", 0.4974, 0.9935, 0.6048], ["Ga", 0.6673, 0.3353, 0.6024], ["Ga", 0.8356, 0.6685, 0.6056], ["Ga", 0.8395, 0.1678, 0.6039], ["N", 0.1682, 0.6674, 0.5908], ["N", 0.3335, 0.9981, 0.5924], ["N", 0.1729, 0.1688, 0.5914], ["N", 0.3332, 0.5001, 0.5912], ["N", 0.5065, 0.833, 0.5918], ["N", 0.4988, 0.3321, 0.5913], ["N", 0.6639, 0.6618, 0.5932], ["N", 0.8377, 0.0005, 0.5913], ["N", 0.6663, 0.1626, 0.5917], ["N", 0.8329, 0.5025, 0.5905], ["N", 0.0039, 0.8334, 0.5914], ["N", 0.9981, 0.3347, 0.5897], ["Ga", 0.1671, 0.6674, 0.5491], ["Ga", 0.3328, 0.9999, 0.5498], ["Ga", 0.168, 0.1669, 0.5494], ["Ga", 0.3338, 0.5002, 0.5492], ["Ga", 0.5016, 0.8335, 0.5495], ["Ga", 0.4988, 0.3333, 0.5494], ["Ga", 0.6658, 0.6654, 0.5502], ["Ga", 0.8337, 0.9997, 0.5493], ["Ga", 0.6665, 0.1656, 0.5492], ["Ga", 0.8335, 0.5011, 0.5488], ["Ga", 0.0009, 0.8332, 0.5494], ["Ga", 0.9996, 0.3337, 0.5483], ["N", 0.0, 0.5, 0.5354], ["N", 0.1667, 0.8333, 0.5354], ["N", 0.0, 0.0, 0.5354], ["N", 0.1667, 0.3333, 0.5354], ["N", 0.3333, 0.6667, 0.5354], ["N", 0.3333, 0.1667, 0.5354], ["N", 0.5, 0.5, 0.5354], ["N", 0.6667, 0.8333, 0.5354], ["N", 0.5, 0.0, 0.5354], ["N", 0.6667, 0.3333, 0.5354], ["N", 0.8333, 0.6667, 0.5354], ["N", 0.8333, 0.1667, 0.5354], ["Ga", 0.0, 0.5, 0.4932], ["Ga", 0.1667, 0.8333, 0.4932], ["Ga", 0.0, 0.0, 0.4932], ["Ga", 0.1667, 0.3333, 0.4932], ["Ga", 0.3333, 0.6667, 0.4932], ["Ga", 0.3333, 0.1667, 0.4932], ["Ga", 0.5, 0.5, 0.4932], ["Ga", 0.6667, 0.8333, 0.4932], ["Ga", 0.5, 0.0, 0.4932], ["Ga", 0.6667, 0.3333, 0.4932], ["Ga", 0.8333, 0.6667, 0.4932], ["Ga", 0.8333, 0.1667, 0.4932], ["N", 0.1667, 0.6667, 0.4794], ["N", 0.3333, 1.0, 0.4794], ["N", 0.1667, 0.1667, 0.4794], ["N", 0.3333, 0.5, 0.4794], ["N", 0.5, 0.8333, 0.4794], ["N", 0.5, 0.3333, 0.4794], ["N", 0.6667, 0.6667, 0.4794], ["N", 0.8333, 1.0, 0.4794], ["N", 0.6667, 0.1667, 0.4794], ["N", 0.8333, 0.5, 0.4794], ["N", 0.0, 0.8333, 0.4794], ["N", 1.0, 0.3333, 0.4794], ["Ga", 0.1667, 0.6667, 0.4371], ["Ga", 0.3333, 1.0, 0.4371], ["Ga", 0.1667, 0.1667, 0.4371], ["Ga", 0.3333, 0.5, 0.4371], ["Ga", 0.5, 0.8333, 0.4371], ["Ga", 0.5, 0.3333, 0.4371], ["Ga", 0.6667, 0.6667, 0.4371], ["Ga", 0.8333, 1.0, 0.4371], ["Ga", 0.6667, 0.1667, 0.4371], ["Ga", 0.8333, 0.5, 0.4371], ["Ga", 0.0, 0.8333, 0.4371], ["Ga", 1.0, 0.3333, 0.4371], ["N", 0.0, 0.5, 0.4233], ["N", 0.1667, 0.8333, 0.4233], ["N", 0.0, 0.0, 0.4233], ["N", 0.1667, 0.3333, 0.4233], ["N", 0.3333, 0.6667, 0.4233], ["N", 0.3333, 0.1667, 0.4233], ["N", 0.5, 0.5, 0.4233], ["N", 0.6667, 0.8333, 0.4233], ["N", 0.5, 0.0, 0.4233], ["N", 0.6667, 0.3333, 0.4233], ["N", 0.8333, 0.6667, 0.4233], ["N", 0.8333, 0.1667, 0.4233], ["Ga", 0.0, 0.5, 0.3811], ["Ga", 0.1667, 0.8333, 0.3811], ["Ga", 0.0, 0.0, 0.3811], ["Ga", 0.1667, 0.3333, 0.3811], ["Ga", 0.3333, 0.6667, 0.3811], ["Ga", 0.3333, 0.1667, 0.3811], ["Ga", 0.5, 0.5, 0.3811], ["Ga", 0.6667, 0.8333, 0.3811], ["Ga", 0.5, 0.0, 0.3811], ["Ga", 0.6667, 0.3333, 0.3811], ["Ga", 0.8333, 0.6667, 0.3811], ["Ga", 0.8333, 0.1667, 0.3811], ["N", 0.1667, 0.6667, 0.3673], ["N", 0.3333, 1.0, 0.3673], ["N", 0.1667, 0.1667, 0.3673], ["N", 0.3333, 0.5, 0.3673], ["N", 0.5, 0.8333, 0.3673], ["N", 0.5, 0.3333, 0.3673], ["N", 0.6667, 0.6667, 0.3673], ["N", 0.8333, 1.0, 0.3673], ["N", 0.6667, 0.1667, 0.3673], ["N", 0.8333, 0.5, 0.3673], ["N", 0.0, 0.8333, 0.3673], ["N", 1.0, 0.3333, 0.3673], ["H", 0.3333, 1.0, 0.3453], ["H", 0.1667, 0.1667, 0.3453], ["H", 0.3333, 0.5, 0.3453], ["H", 0.5, 0.8333, 0.3453], ["H", 0.6667, 0.6667, 0.3453], ["H", 0.6667, 0.1667, 0.3453], ["H", 0.8333, 0.5, 0.3453], ["H", 0.0, 0.8333, 0.3453], ["H", 1.0, 0.3333, 0.3453], ["Ga", 0.9996, 0.5012, 0.9994], ["Ga", 0.1626, 0.8314, 0.0013], ["Ga", 0.9989, 0.0022, 0.0008], ["Ga", 0.1649, 0.3329, 0.9999], ["Ga", 0.3319, 0.6655, 0.0016], ["Ga", 0.3365, 0.1673, 0.999], ["Ga", 0.5005, 0.5012, 0.0015], ["Ga", 0.6658, 0.8367, 0.0007], ["Ga", 0.4976, 0.0008, 0.9993], ["Ga", 0.6649, 0.3357, 0.9984], ["Ga", 0.8328, 0.6651, 0.0007], ["Ga", 0.8307, 0.1656, 0.9989], ["N", 0.165, 0.6658, 0.0146], ["N", 0.3306, 0.9979, 0.0135], ["N", 0.1698, 0.1686, 0.0131], ["N", 0.3319, 0.4973, 0.0142], ["N", 0.4967, 0.8341, 0.014], ["N", 0.5004, 0.3343, 0.0143], ["N", 0.6683, 0.6705, 0.0139], ["N", 0.8331, 0.0027, 0.0145], ["N", 0.6659, 0.1689, 0.0128], ["N", 0.8328, 0.4982, 0.0138], ["N", 0.9964, 0.8346, 0.0141], ["N", 0.9978, 0.3331, 0.0131], ["Ga", 0.1661, 0.6662, 0.0562], ["Ga", 0.3333, 0.9999, 0.0557], ["Ga", 0.1679, 0.1674, 0.0555], ["Ga", 0.333, 0.4991, 0.0562], ["Ga", 0.4995, 0.8339, 0.056], ["Ga", 0.5004, 0.3331, 0.0559], ["Ga", 0.6673, 0.6677, 0.056], ["Ga", 0.8334, 0.0008, 0.0561], ["Ga", 0.667, 0.1675, 0.0552], ["Ga", 0.8331, 0.499, 0.0557], ["Ga", 0.9992, 0.8336, 0.0561], ["Ga", 0.9993, 0.3332, 0.0554], ["N", 0.0, 0.5, 0.0698], ["N", 0.1667, 0.8333, 0.0698], ["N", 0.0, 0.0, 0.0698], ["N", 0.1667, 0.3333, 0.0698], ["N", 0.3333, 0.6667, 0.0698], ["N", 0.3333, 0.1667, 0.0698], ["N", 0.5, 0.5, 0.0698], ["N", 0.6667, 0.8333, 0.0698], ["N", 0.5, 0.0, 0.0698], ["N", 0.6667, 0.3333, 0.0698], ["N", 0.8333, 0.6667, 0.0698], ["N", 0.8333, 0.1667, 0.0698], ["Ga", 0.0, 0.5, 0.112], ["Ga", 0.1667, 0.8333, 0.112], ["Ga", 0.0, 0.0, 0.112], ["Ga", 0.1667, 0.3333, 0.112], ["Ga", 0.3333, 0.6667, 0.112], ["Ga", 0.3333, 0.1667, 0.112], ["Ga", 0.5, 0.5, 0.112], ["Ga", 0.6667, 0.8333, 0.112], ["Ga", 0.5, 0.0, 0.112], ["Ga", 0.6667, 0.3333, 0.112], ["Ga", 0.8333, 0.6667, 0.112], ["Ga", 0.8333, 0.1667, 0.112], ["N", 0.1667, 0.6667, 0.1259], ["N", 0.3333, 1.0, 0.1259], ["N", 0.1667, 0.1667, 0.1259], ["N", 0.3333, 0.5, 0.1259], ["N", 0.5, 0.8333, 0.1259], ["N", 0.5, 0.3333, 0.1259], ["N", 0.6667, 0.6667, 0.1259], ["N", 0.8333, 1.0, 0.1259], ["N", 0.6667, 0.1667, 0.1259], ["N", 0.8333, 0.5, 0.1259], ["N", 0.0, 0.8333, 0.1259], ["N", 1.0, 0.3333, 0.1259], ["Ga", 0.1667, 0.6667, 0.1681], ["Ga", 0.3333, 1.0, 0.1681], ["Ga", 0.1667, 0.1667, 0.1681], ["Ga", 0.3333, 0.5, 0.1681], ["Ga", 0.5, 0.8333, 0.1681], ["Ga", 0.5, 0.3333, 0.1681], ["Ga", 0.6667, 0.6667, 0.1681], ["Ga", 0.8333, 1.0, 0.1681], ["Ga", 0.6667, 0.1667, 0.1681], ["Ga", 0.8333, 0.5, 0.1681], ["Ga", 0.0, 0.8333, 0.1681], ["Ga", 1.0, 0.3333, 0.1681], ["N", 0.0, 0.5, 0.1819], ["N", 0.1667, 0.8333, 0.1819], ["N", 0.0, 0.0, 0.1819], ["N", 0.1667, 0.3333, 0.1819], ["N", 0.3333, 0.6667, 0.1819], ["N", 0.3333, 0.1667, 0.1819], ["N", 0.5, 0.5, 0.1819], ["N", 0.6667, 0.8333, 0.1819], ["N", 0.5, 0.0, 0.1819], ["N", 0.6667, 0.3333, 0.1819], ["N", 0.8333, 0.6667, 0.1819], ["N", 0.8333, 0.1667, 0.1819], ["Ga", 0.0, 0.5, 0.2241], ["Ga", 0.1667, 0.8333, 0.2241], ["Ga", 0.0, 0.0, 0.2241], ["Ga", 0.1667, 0.3333, 0.2241], ["Ga", 0.3333, 0.6667, 0.2241], ["Ga", 0.3333, 0.1667, 0.2241], ["Ga", 0.5, 0.5, 0.2241], ["Ga", 0.6667, 0.8333, 0.2241], ["Ga", 0.5, 0.0, 0.2241], ["Ga", 0.6667, 0.3333, 0.2241], ["Ga", 0.8333, 0.6667, 0.2241], ["Ga", 0.8333, 0.1667, 0.2241], ["N", 0.1667, 0.6667, 0.2379], ["N", 0.3333, 1.0, 0.2379], ["N", 0.1667, 0.1667, 0.2379], ["N", 0.3333, 0.5, 0.2379], ["N", 0.5, 0.8333, 0.2379], ["N", 0.5, 0.3333, 0.2379], ["N", 0.6667, 0.6667, 0.2379], ["N", 0.8333, 1.0, 0.2379], ["N", 0.6667, 0.1667, 0.2379], ["N", 0.8333, 0.5, 0.2379], ["N", 0.0, 0.8333, 0.2379], ["N", 1.0, 0.3333, 0.2379], ["H", 0.3333, 1.0, 0.2599], ["H", 0.1667, 0.1667, 0.2599], ["H", 0.3333, 0.5, 0.2599], ["H", 0.5, 0.8333, 0.2599], ["H", 0.6667, 0.6667, 0.2599], ["H", 0.6667, 0.1667, 0.2599], ["H", 0.8333, 0.5, 0.2599], ["H", 0.0, 0.8333, 0.2599], ["H", 1.0, 0.3333, 0.2599], ["O", 0.4724, 0.7782, 0.6913], ["O", 0.8903, 0.4713, 0.9038], ["O", 0.5, 0.9936, 0.6469], ["Ta", 0.3912, 0.3069, 0.6738], ["O", 0.7315, 0.7471, 0.8003], ["Ta", 0.3306, 0.8065, 0.6717], ["O", 0.8946, 0.1905, 0.8637], ["O", 0.9846, 0.5241, 0.6419], ["O", 0.5161, 0.0263, 0.9595], ["O", 0.6258, 0.1343, 0.914], ["O", 0.9128, 0.0509, 0.6889], ["O", 0.0195, 0.3642, 0.6974], ["Ta", 0.3833, 0.0614, 0.734], ["O", 0.7367, 0.6319, 0.8521], ["O", 0.1141, 0.3201, 0.6405], ["O", 0.0853, 0.847, 0.9101], ["Ta", 0.9436, 0.3679, 0.8782], ["Ta", 0.9968, 0.655, 0.6679], ["O", 0.0153, 0.5175, 0.9592], ["O", 0.8716, 0.7022, 0.6454], ["O", 0.0012, 0.0362, 0.9618], ["O", 0.5155, 0.7055, 0.7495], ["O", 0.8298, 0.6317, 0.961], ["O", 0.5993, 0.0717, 0.8465], ["O", 0.4975, 0.8177, 0.8001], ["O", 0.8293, 0.9917, 0.8258], ["O", 0.0269, 0.3388, 0.9125], ["O", 0.2744, 0.9843, 0.7672], ["Ta", 0.1789, 0.6919, 0.8381], ["O", 0.79, 0.3899, 0.8551], ["O", 0.6671, 0.3183, 0.642], ["O", 0.5725, 0.1808, 0.7455], ["O", 0.3345, 0.8924, 0.8307], ["O", 0.3085, 0.6279, 0.963], ["Ta", 0.6054, 0.8179, 0.7193], ["O", 0.1643, 0.6715, 0.6906], ["O", 0.3703, 0.1681, 0.9607], ["O", 0.6571, 0.8698, 0.9627], ["O", 0.8292, 0.1706, 0.6449], ["O", 0.1925, 0.0095, 0.8514], ["In", 0.6966, 0.377, 0.7205], ["O", 0.4399, 0.4454, 0.6452], ["O", 0.6291, 0.8453, 0.8633], ["O", 0.09, 0.4952, 0.8567], ["O", 0.3458, 0.0951, 0.9045], ["O", 0.3414, 0.6969, 0.6427], ["Ta", 0.6547, 0.521, 0.9363], ["O", 0.4813, 0.5773, 0.8524], ["Ta", 0.1575, 0.0136, 0.8908], ["O", 0.7045, 0.186, 0.7945], ["Ta", 0.8253, 0.9946, 0.8668], ["O", 0.5286, 0.5178, 0.9624], ["O", 0.6511, 0.3499, 0.9584], ["O", 0.403, 0.1445, 0.8135], ["O", 0.8857, 0.539, 0.6981], ["O", 0.116, 0.7991, 0.9631], ["O", 0.8173, 0.032, 0.9112], ["In", 0.0591, 0.5189, 0.7286], ["O", 0.1337, 0.3307, 0.9593], ["O", 0.3696, 0.9387, 0.7045], ["O", 0.2274, 0.61, 0.8082], ["O", 0.233, 0.5536, 0.7515], ["Ta", 0.4754, 0.6632, 0.8887], ["O", 0.831, 0.6481, 0.9101], ["O", 0.1111, 0.7749, 0.8112], ["O", 0.3562, 0.7364, 0.862], ["O", 0.6923, 0.2083, 0.6957], ["O", 0.4306, 0.5225, 0.7952], ["Ta", 0.6004, 0.5827, 0.8209], ["O", 0.5603, 0.3879, 0.6919], ["Ta", 0.6669, 0.1681, 0.6584], ["O", 0.2191, 0.2862, 0.6895], ["O", 0.0172, 0.0032, 0.6438], ["Ta", 0.2309, 0.9844, 0.8107], ["Ta", 0.5004, 0.1862, 0.9317], ["O", 0.8294, 0.1524, 0.9584], ["Ta", 0.009, 0.6773, 0.9347], ["O", 0.6544, 0.9925, 0.7336], ["In", 0.6123, 0.2488, 0.8262], ["Ta", 0.6417, 0.9847, 0.9348], ["Ta", 0.8825, 0.939, 0.7908], ["Ta", 0.5046, 0.887, 0.838], ["O", 0.9008, 0.8538, 0.7549], ["O", 0.5905, 0.6202, 0.9096], ["O", 0.5662, 0.3634, 0.9109], ["Ta", 0.7517, 0.1626, 0.759], ["O", 0.734, 0.5555, 0.742], ["O", 0.02, 0.6836, 0.8611], ["O", 0.7208, 0.8439, 0.6455], ["O", 0.8631, 0.0796, 0.7702], ["O", 0.1115, 0.142, 0.9086], ["O", 0.5202, 0.8316, 0.9119], ["Ta", 0.9919, 0.1601, 0.9366], ["Ta", 0.8954, 0.7145, 0.7314], ["O", 0.9816, 0.8094, 0.6928], ["O", 0.0322, 0.6822, 0.7445], ["Ta", 0.84, 0.573, 0.873], ["O", 0.068, 0.0067, 0.8004], ["O", 0.1505, 0.6494, 0.9163], ["Ta", 0.3671, 0.6332, 0.7803], ["O", 0.3417, 0.1712, 0.713], ["O", 0.7417, 0.7801, 0.7041], ["O", 0.8631, 0.3441, 0.7453], ["O", 0.9497, 0.94, 0.8741], ["Ta", 0.8734, 0.8814, 0.6691], ["O", 0.1788, 0.8193, 0.6473], ["Ta", 0.1787, 0.5157, 0.9361], ["O", 0.3547, 0.1657, 0.6469], ["O", 0.309, 0.5312, 0.9066], ["O", 0.614, 0.4293, 0.8131], ["Ta", 0.0431, 0.2418, 0.6761]]}, "definitions": "The barrier for holes is the channel's valence edge less the insulator's, and that for electrons is the insulator's conduction edge less the channel's. By our own rule, the glass's valence edge passes over one filled level for every 20 anions, which in oxides usually puts it 0.2 to 0.7 eV under the highest, and with nitrogen can put it further. Its conduction edge passes over up to as many empty levels that are spread over fewer than ten atoms.", "run_times": ["r²SCAN and HSE06 on the channel's crystal (4 atoms): 11 s on 16 vCPUs (Intel Xeon).", "melt, quench and vibrations of the glass with PET-MAD, 6 runs (102 atoms): 977 to 1,163 s each on 4 vCPUs (Intel Xeon).", "r²SCAN relaxation of the glass in the DFT code, 6 runs (102 atoms): 359 to 1,834 s each on 16 vCPUs (Intel Xeon).", "levels of the glass in the DFT code, once with HSE06 and twice with dielectric-dependent PBE0, 6 runs (102 atoms): 379 to 1,268 s each on 16 vCPUs (Intel Xeon).", "melt and quench of the insulator on the channel with PET-MAD, 10 runs (279 atoms): 822 to 1,448 s each on 16 vCPUs (AMD EPYC, Intel Xeon).", "r²SCAN relaxation of the stack in the DFT code, 10 runs (369 atoms): 423 to 1,060 s each on 16 vCPUs (Intel Xeon)."]}